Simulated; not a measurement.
{"film": "amorphous In–Ga–Zn oxide (In:Ga:Zn = 1:2:1)", "defect": "one added H", "method": "Plane-wave PAW DFT in VASP 6.6.1, with the potentials In_d, Ga_d_GW, Zn, O and H, at 450 eV, in a periodic amorphous cell of about 72 metal atoms, made self-consistent at the one k-point (¼, ¼, ¼). Each run begins with a rough one in PBEsol, which in a charged cell gives a BRMIX warning, as it starts from neutral atoms. Every run is a single point at a structure that r²SCAN relaxed in our DFT code, in a cell that a learned potential had quenched. A defect's structure is a minimum from a search about one site. It needn't be the lowest there, nor its charge the stable one. The cell has one defect for about 100 O, and a uniform background cancels any charge. Its O are matched to the perfect film's by the least movement, which also names any vacant site, and a distance from the defect is from the nearest of that site and its H. r²SCAN and LAK are meta-GGAs, and HSE06 is a screened hybrid. A shift is a core electron's binding energy, as XPS sees it, less its element's mean in the perfect cell. An initial-state shift has no hole, and is that of the depth of r²SCAN's 1s level, for the metals too. A shift with the hole comes from the cost in total energy of taking an electron from one atom's O 1s, In 3d, Ga 2p or Zn 2p shell and out of the cell, while the valence electrons relax, without spin, and the atoms and the other core electrons are held. That cost less the 1s level's depth is set against its mean over eight O, or two atoms of that metal, drawn at random from the perfect cell, and the difference is added to the initial-state shift. A defect's cell is aligned with the perfect one on the levels of the half of the atoms that lie furthest from the defect. The atoms described are any hydroxyl's O, the nearest metal to any H on metal and, where electrons are trapped, the nearby metal or pair of metals whose spheres gain most s electrons in r²SCAN. Beside an H, those must also match the metals that hold the electrons in our DFT code. If that leaves no O or no metal, the most changed one is added, which is that within 4 Å whose 1s level the defect moves most, up or down. In, Ga and Zn count as bonded to O within 2.65, 2.35 and 2.5 Å, and to H within 2.45, 2.2 and 2.25, and H to O within 1.3.", "film's_making": "The film is modelled by 8 cubic, periodic and stoichiometric cells of 171 atoms, with no surface and no hydrogen of their own. A learned potential cooled each from a melt, at 10 K/ps from 1,900 to 700 K, at no pressure. r²SCAN relaxed the cells to zero pressure, though a cube keeps a shear stress of about 1 GPa, and aged them: it put a vacancy (neutral, and +2) or a proton at each O, or a hydride beside each metal atom, relaxed, undid that and relaxed again, and kept any form that was over 0.04 eV lower with no O–O or metal–metal bond. A wider search can still find lower ones. A sputtered or ALD film isn't made so, and its structure may differ.", "known_errors": "An initial-state shift can have the wrong sign beside a defect: in our first 450 or so defects, r²SCAN's hole added 0.4 to 1.0 eV at a hydroxyl, and took 0.3 to 1.0 eV from a metal with trapped electrons, 0.2 ± 0.1 from a hydride's metal and 0.1 ± 0.2 from an O beside a vacancy. Beside a charged defect that was alone, with no free carriers, the shifts would be roughly 0.2 eV higher for each positive charge and lower for each negative one, which can be 100% of them, and that isn't added. The few drawn atoms leave the zero of the shifts with a hole unsure by about 0.04 eV, or 8% of a shift of 0.5 eV. In five defects' cells, a cutoff of 600 eV or four k-points moved r²SCAN's shifts by at most 0.01 eV, or 2% of their mean size. Between gases, such shifts were within about 5% of those of PySCF with all electrons, though each metal had only two or three gases. No larger cell was tried, and no second code has repeated a film.", "lab_check": "Against hydroxyls' measured O 1s shifts in eight crystalline hydroxides and oxyhydroxides, r²SCAN's were 14% (0.16 eV) off on average, mostly too small, which passes our bar of 25%. LAK's and HSE06's were 12% off. In amorphous InGaZnO₄, ZnGa₂O₄ and ZnAl₂O₄, seven separations of O 1s from a metal's line, less the same in that metal's own oxide, were 92% (0.23 eV) off in r²SCAN, which misses that bar, though the sources themselves scatter by 0.1 to 0.3 eV. The shifts of metal–metal bonds in GaSe and InSe had the right sign and were 33% too small, but are too few for a test. No shift at a vacancy or a hydride was checked.", "series": "XPS shifts: added H atoms in amorphous In–Ga–Zn oxide (In:Ga:Zn = 1:2:1)", "cell": {"name": "cell 5, site 157", "atoms_with_no_defect": "In18 Ga36 Zn18 O99", "side_Å": 13.03, "film's_density_g/cm³": 5.66}, "charge": "−1", "hydrogen_is": "a hydroxyl", "atoms_within_4_Å_of_the_defect_or_described_below,_by_their_numbers_in_this_cell,_xyz_in_Å": "H 171: 0.00 0.00 0.00; O 157: -0.51 -0.49 0.69; O 167: 0.34 0.68 -1.58; Zn 68: -1.96 0.92 0.73; O 154: 2.17 0.32 1.34; Ga 33: -1.17 -0.17 -2.32; In 13: 0.00 -2.65 0.18; In 2: 0.64 -0.46 2.58; In 7: 2.67 -0.40 -0.59; O 132: -2.36 0.85 -1.16; O 103: -0.65 -2.01 -1.94; O 149: 2.04 -2.31 0.01; Ga 24: 0.47 2.31 -2.34; O 145: -1.43 2.68 1.41; O 147: 0.67 -2.58 2.31; O 74: 0.20 1.52 3.24; O 131: 2.48 -1.08 -2.52; Zn 58: 0.44 3.05 2.08; O 166: -3.27 0.11 1.88; O 118: 3.27 1.73 -1.33; O 169: -1.90 -3.51 -0.07; Ga 47: -2.09 -0.37 -4.63", "about_this_form": ["Its H is bonded as at charge +1, and metals nearby trap the two further electrons. Except in Ga-rich films with no In, such forms nearly always lie over their site's form at +1 in HSE06, even with the Fermi level at the conduction edge.", "The film doesn't go back once this defect is undone, so its changes include a lasting rearrangement."], "atoms": [{"line": "O 1s of atom 157", "is": "a hydroxyl's O", "neighbours_(and_how_many_O_each_metal_has)": "Zn at 2.02 Å (4 O), In at 2.22 Å (6 O), In at 2.28 Å (6 O); H at 0.989 Å", "from_the_defect_Å": 0.99, "in_the_perfect_film": "Zn at 1.99 Å (4 O), In at 2.16 Å (6 O), Ga at 2.18 Å (5 O), In at 2.23 Å (6 O)", "moved_from_there_Å": 0.2, "initial-state_shift_in_r²SCAN_eV": 0.79, "of_which_the_change_from_the_perfect_film_eV": 1.17, "shift_with_the_hole_eV": {"r²SCAN": 1.21, "LAK": 1.35, "HSE06": 1.22}}, {"line": "Ga 2p of atom 33", "is": "a metal with a share of the trapped electrons", "neighbours": "O at 1.89, 1.95 and 1.96 Å; nearest metal Ga at 2.49 Å", "from_the_defect_Å": 2.61, "in_the_perfect_film": "O at 1.87, 1.88, 1.90, 1.92 and 2.18 Å; nearest metal Ga at 2.88 Å", "moved_from_there_Å": 0.84, "s_electrons_gained_in_r²SCAN": 0.13, "initial-state_shift_in_r²SCAN_eV": 0.42, "of_which_the_change_from_the_perfect_film_eV": 0.6, "shift_with_the_hole_eV": {"r²SCAN": 0.04, "LAK": 0.03, "HSE06": 0.0}}, {"line": "Ga 2p of atom 47", "is": "a metal with a share of the trapped electrons", "neighbours": "O at 1.86, 1.87 and 1.89 Å; nearest metal Ga at 2.49 Å", "from_the_defect_Å": 5.09, "in_the_perfect_film": "O at 1.79, 1.85, 1.86 and 1.88 Å; nearest metal In at 3.02 Å", "moved_from_there_Å": 0.11, "s_electrons_gained_in_r²SCAN": 0.08, "initial-state_shift_in_r²SCAN_eV": -0.18, "of_which_the_change_from_the_perfect_film_eV": 0.37, "shift_with_the_hole_eV": {"r²SCAN": -0.56, "LAK": -0.61, "HSE06": -0.64}}], "other_atoms_within_4_Å": {"columns": "the atom (and its neighbours), its distance from the defect in Å, its initial-state shift in r²SCAN, and the change in that from the perfect film, in eV", "rows": ["O 167 (Ga2) 1.75 -0.02 0.90", "Zn 68 (4 O) 2.28 0.11 0.26", "O 154 (In2Zn) 2.57 -0.60 0.04", "In 13 (6 O) 2.66 0.00 0.32", "In 2 (6 O) 2.70 -0.26 0.02", "In 7 (5 O) 2.76 -0.27 -0.41", "O 132 (Ga2Zn) 2.77 0.17 0.29", "O 103 (InGa2Zn) 2.87 0.71 0.09", "O 149 (In3) 3.09 -0.78 -0.21", "Ga 24 (4 O) 3.33 0.38 -0.07", "O 145 (InZn3) 3.35 0.53 0.17", "O 147 (In4) 3.53 0.00 -0.02", "O 74 (InGaZn) 3.58 -0.26 0.01", "O 131 (InGaZn, was InGa2) 3.70 -0.74 -0.82", "Zn 58 (4 O) 3.72 0.46 0.04", "O 166 (Ga2Zn) 3.78 0.00 0.07", "O 118 (In2Ga2) 3.93 0.80 0.00", "O 169 (InGa2Zn) 4.00 0.01 -0.08"]}, "initial-state_shifts_in_r²SCAN_of_the_cell's_98_O_other_than_a_hydroxyl's": {"mean_change_from_the_perfect_film_of_the_12_within_4_Å_eV": 0.04, "greatest_eV": {"here": 1.02, "at_the_same_sites_in_the_perfect_film": 1.03}, "number_over_+0.8_eV": {"here": 4, "at_the_same_sites_in_the_perfect_film": 4}}, "rough_addition_to_the_shifts_beside_the_defect_if_it_were_alone,_with_no_background_or_free_carriers,_as_a_point_charge_in_the_film's_calculated_static_permittivity_eV": -0.22, "mean_seconds_for_one_hole_on_16_vCPUs,_with_the_last_two_starting_from_r²SCAN's_orbitals": {"the start in PBEsol": 316, "r²SCAN": 491, "LAK": 538, "HSE06": 3331}, "run_times": ["r²SCAN ground state, with core levels and field gradients, in VASP, 2 runs (171 to 172 atoms): 551 to 1,010 s each on 16 vCPUs (AMD EPYC).", "single points with a core hole in r²SCAN, then LAK, then HSE06, in VASP, 3 runs (172 atoms): 4,236 to 5,224 s each on 16 vCPUs (AMD EPYC, Intel Xeon).", "LAK ground state, with core levels and field gradients, in VASP (172 atoms): 1,092 s on 16 vCPUs (AMD EPYC).", "HSE06 ground state, with core levels and field gradients, in VASP (172 atoms): 3,942 s on 16 vCPUs (AMD EPYC)."]}